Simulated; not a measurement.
{"formula": "InAlP2", "space_group": "P-4m2", "property": "a dopant's or impurity's charge states, levels and formation energy", "of": {"defect": "interstitial W"}, "series": ["Guests between the atoms in InAlP2 (P-4m2)", "W between the atoms in different crystals"], "results": {"r²SCAN": {"method": {"name": "r²SCAN supercell at one k-point, searched from several starting structures in PBEsol, corrected for its size, and set against HSE06's band edges, with the energies of the states that are stable or nearly so from a larger supercell of 96 atoms", "program": "VASP 6.6.1 for the supercells and the alignment of the band edges, and our DFT code for the host's permittivities, gap in HSE06 and competing phases, with our own scripts for the search, the relaxations and the size correction", "known_error": "As it's run here, against 10 measured levels of interstitials (all in Si or Ge), this method was 0.08 eV off on average, or 7% of the gap (18% at worst), where guessing mid-gap is 27% off. Any that it didn't find in the gap (2) count as at its edge. That passed our mark. As it's run here, against 33 measured levels of 4d and 5d metals on a site (21 in Si or Ge), this method was 0.18 eV off on average, or 14% of the gap (35% at worst), and mostly too high, where guessing mid-gap is 26% off. Any that it didn't find in the gap (5) count as at its edge. That passed our mark. The tests of the method as it's run here weren't blind: the calculation, and our rules for which values count, were refined after results on those cases had been seen, though nothing was fitted to them. Formation energies were checked only for 8 interstitial 3d metals in Si, and were 0.43 eV (16%) from measured ones on average, and mostly too low.", "formation_energies": "They are VASP's, all lowered by 0.05 eV, which is our DFT code's difference from it on single points at a charge of +1, each with its own elements. That is because VASP's PAW files here are lighter."}, "values": {"host_band_gap_in_HSE06_eV": 2.27, "stable_charges": [4, 3, 2, 1, 0], "transition_levels": [{"charges": "+4/+3", "above_valence_band_eV": 0.01, "below_conduction_band_eV": 2.25}, {"charges": "+3/+2", "above_valence_band_eV": 0.34, "below_conduction_band_eV": 1.93}, {"charges": "+2/+1", "above_valence_band_eV": 0.73, "below_conduction_band_eV": 1.54}, {"charges": "+1/0", "above_valence_band_eV": 1.24, "below_conduction_band_eV": 1.02}], "formation_energy_with_fermi_level_at_valence_band_top_eV": {"+5": 3.13, "+4": 2.67, "+3": 2.68, "+2": 3.02, "+1": 3.74, "0": 4.99, "-1": 7.64, "-2": 9.97}, "formation_energy_with_fermi_level_in_mid_gap_eV": 4.88, "growth_for_these_energies": {"favours_the_defect": "most", "chemical_potentials_from_elements_at_0_K_eV": {"W": -0.09}, "in_equilibrium_with": ["the phases into which the crystal would decompose, in its place", "elemental In", "solid InP from the Materials Project", "solid WP (structure by analogy)"]}, "unpaired_electrons": {"+4": 2, "+3": 3, "+2": 2, "+1": 1, "0": 0}, "capture_of_a_carrier": {"charge_before": 0, "captures": "hole", "zero_phonon_line_eV": 1.24, "relaxation_energy_eV": 0.17, "mean_phonon_energy_meV": 29, "huang_rhys_factor": 6.0, "classical_barrier_to_nonradiative_capture_eV": 1.65, "emission_peak_if_radiative_eV": 1.07, "emission_width_at_300_K_eV": 0.23}}, "bader_charges": {"method": "Bader's partition of r²SCAN's density in our DFT code, on VASP's structures and spins, in units of e. They are usually much smaller than formal charges.", "by_the_cell's_charge": {"+4": {"guest": 0.92, "nearest_neighbours": [{"element": "P", "count": 4, "mean_charge": -1.43, "in_the_perfect_crystal": -1.59}]}, "+3": {"guest": 0.79, "nearest_neighbours": [{"element": "P", "count": 4, "mean_charge": -1.49, "in_the_perfect_crystal": -1.59}]}, "+2": {"guest": 0.6, "nearest_neighbours": [{"element": "In", "count": 2, "mean_charge": 0.94, "in_the_perfect_crystal": 0.97}, {"element": "Al", "count": 2, "mean_charge": 2.23, "in_the_perfect_crystal": 2.2}, {"element": "P", "count": 6, "mean_charge": -1.53, "in_the_perfect_crystal": -1.59}]}, "+1": {"guest": 0.28, "nearest_neighbours": [{"element": "In", "count": 2, "mean_charge": 0.92, "in_the_perfect_crystal": 0.97}, {"element": "Al", "count": 2, "mean_charge": 2.24, "in_the_perfect_crystal": 2.2}, {"element": "P", "count": 6, "mean_charge": -1.55, "in_the_perfect_crystal": -1.59}]}, "0": {"guest": 0.11, "nearest_neighbours": [{"element": "In", "count": 2, "mean_charge": 0.89, "in_the_perfect_crystal": 0.97}, {"element": "Al", "count": 2, "mean_charge": 2.24, "in_the_perfect_crystal": 2.2}, {"element": "P", "count": 6, "mean_charge": -1.59, "in_the_perfect_crystal": -1.59}]}}}, "second_code": {"method": "Our DFT code repeated the stable states in r²SCAN as single points on VASP's structures and spins, with its own PAW files and its own energies of the elements. It then searched each for a lower electronic state, with the spin free and the atoms held. The structures, the band edges, any change in a larger supercell and any hydrogen-like estimate are taken from the first calculation, so those aren't checked.", "levels_above_valence_band": {"(+4/+3)": {"VASP_eV": 0.01, "dft_eV": 0.03, "difference_as_percent_of_the_gap": 0.6}, "(+3/+2)": {"VASP_eV": 0.34, "dft_eV": 0.32, "difference_as_percent_of_the_gap": -1.0}, "(+2/+1)": {"VASP_eV": 0.73, "dft_eV": 0.76, "difference_as_percent_of_the_gap": 1.2}, "(+1/0)": {"VASP_eV": 1.24, "dft_eV": 1.26, "difference_as_percent_of_the_gap": 0.7}}, "formation_energy_from_the_elements_in_mid_gap": {"VASP_eV": 4.84, "dft_eV": 4.79, "difference_as_percent": -1.0}, "search_by_charge": {"+4": "It found no state more than 0.05 eV lower.", "+3": "It found no state more than 0.05 eV lower.", "+2": "It found no state more than 0.05 eV lower.", "+1": "It found no state more than 0.05 eV lower.", "0": "It found no state more than 0.05 eV lower."}}, "g0w0": {"method": "Our DFT code ran G₀W₀ from r²SCAN, without spin–orbit coupling, on the host's own cell, with a k-mesh of 4×4×3, and on the defect's closed shells, with the supercell's 48 sites and one k-point. A closed shell's quasiparticle gives the level with the atoms held, and our own code corrects that for the cell's size, taking its charge as a point. VASP's energy of the relaxation that follows is added where an electron leaves, and subtracted where one arrives. A level that takes several electrons at once is the mean of its steps. These levels weren't converged in the cell's size or checked against measurements, and a d or f level can depend strongly on the functional from which G₀W₀ starts.", "host's_gap_eV": 2.49, "levels": {"(+1/0)": {"r²SCAN's_level_as_percent_of_HSE06's_gap": 55, "G₀W₀'s_level_above_its_valence_band_eV": 1.35, "as_percent_of_its_gap": 54, "steps": [{"from_charge": 0, "to_charge": 1, "G₀W₀'s_level_with_the_atoms_held_eV": 1.25, "r²SCAN's_relaxation_energy_eV": 0.17, "change_in_a_larger_supercell_eV": -0.07}]}}}}, "HSE06": {"method": {"name": "HSE06 supercell at one k-point, with the atoms relaxed from where r²SCAN left them after a search in PBEsol, and corrected for its size, with r²SCAN's changes of energy in a larger supercell of 96 atoms", "program": "Our DFT code, after the semilocal runs in VASP 6.6.1, with our own scripts for the search, the relaxations and the size correction", "known_error": "As it's run here, against 9 measured levels of interstitials (all in Si or Ge), this method was 0.13 eV off on average, or 12% of the gap (28% at worst), where guessing mid-gap is 26% off. Any that it didn't find in the gap (2) count as at its edge. That missed our pass mark, since it lacked over a fifth of the levels. It gave no value for 1 more. As it's run here, against 33 measured levels of 4d and 5d metals on a site (21 in Si or Ge), this method was 0.12 eV off on average, or 10% of the gap (32% at worst), and mostly too high, where guessing mid-gap is 26% off. Any that it didn't find in the gap (6) count as at its edge. That passed our mark. The tests of the method as it's run here weren't blind: the calculation, and our rules for which values count, were refined after results on those cases had been seen, though nothing was fitted to them."}, "values": {"host_band_gap_eV": 2.27, "stable_charges": [3, 2, 1, 0], "transition_levels": [{"charges": "+3/+2", "above_valence_band_eV": 0.19, "below_conduction_band_eV": 2.08}, {"charges": "+2/+1", "above_valence_band_eV": 0.75, "below_conduction_band_eV": 1.52}, {"charges": "+1/0", "above_valence_band_eV": 1.28, "below_conduction_band_eV": 0.98}], "capture_of_a_carrier": {"charge_before": 0, "captures": "hole", "zero_phonon_line_eV": 1.28, "relaxation_energy_eV": 0.18, "mean_phonon_energy_meV": 32, "huang_rhys_factor": 5.8, "classical_barrier_to_nonradiative_capture_eV": 1.64, "emission_peak_if_radiative_eV": 1.1, "emission_width_at_300_K_eV": 0.24}}}, "DD-RSH-CAM": {"method": {"name": "DD-RSH-CAM supercell at one k-point, with the atoms relaxed from where r²SCAN left them after a search in PBEsol, and corrected for its size, with r²SCAN's changes of energy in a larger supercell of 96 atoms", "program": "Our DFT code, after the semilocal runs in VASP 6.6.1, with our own scripts for the search, the relaxations and the size correction", "known_error": "As it's run here, against 9 measured levels of interstitials (all in Si or Ge), this method was 0.23 eV off on average, or 20% of the gap (54% at worst), and mostly too high, where guessing mid-gap is 26% off. Any that it didn't find in the gap (2) count as at its edge. That missed our pass mark, since it lacked over a fifth of the levels. It gave no value for 1 more. As it's run here, against 31 measured levels of 4d and 5d metals on a site (21 in Si or Ge), this method was 0.17 eV off on average, or 13% of the gap (32% at worst), and mostly too high, where guessing mid-gap is 25% off. Any that it didn't find in the gap (6) count as at its edge. That passed our mark. It gave no value for 2 more. The tests of the method as it's run here weren't blind: the calculation, and our rules for which values count, were refined after results on those cases had been seen, though nothing was fitted to them."}, "values": {"host_band_gap_eV": 2.38, "stable_charges": [3, 2, 1, 0], "transition_levels": [{"charges": "+3/+2", "above_valence_band_eV": 0.26, "below_conduction_band_eV": 2.12}, {"charges": "+2/+1", "above_valence_band_eV": 0.84, "below_conduction_band_eV": 1.54}, {"charges": "+1/0", "above_valence_band_eV": 1.37, "below_conduction_band_eV": 1.01}], "capture_of_a_carrier": {"charge_before": 0, "captures": "hole", "zero_phonon_line_eV": 1.37, "relaxation_energy_eV": 0.18, "mean_phonon_energy_meV": 31, "huang_rhys_factor": 5.9, "classical_barrier_to_nonradiative_capture_eV": 1.91, "emission_peak_if_radiative_eV": 1.18, "emission_width_at_300_K_eV": 0.24}}}}, "agreement": "The functionals r²SCAN, HSE06 and DD-RSH-CAM agree that this defect can turn positive (a donor level), but not on its charges: in r²SCAN it is stable at a charge of +4, +3, +2, +1 and 0; in HSE06 and DD-RSH-CAM at +3, +2, +1 and 0. A level counts here however deep it is, and needn't dope the crystal. Of the levels that can be compared, (+3/+2) differs most: r²SCAN, HSE06 and DD-RSH-CAM put it 15%, 8% and 11% of the way up their gaps, and differ by 7% of the gap. These results aren't independent: the hybrids start from r²SCAN's structures and spins, or from each other's, and try no other charge, and r²SCAN takes HSE06's band edges.", "formation_energy_from_the_elements_in_mid_gap": {"about": "The guest comes from its element at 0 K, and any atom that it replaces returns to its own, so no compound limits their chemical potentials. The Fermi level is in the middle of HSE06's gap, and each method has its own lowest charge there. The elements have r²SCAN's structures and magnetic orders in each method, but for weak moments and moves worth under 0.05 eV, and any change that r²SCAN found in a larger supercell is added in each. Unless it's noted otherwise, the r²SCAN and rev-vdW-DF2 values are VASP's, shifted by our DFT code's difference from it on single points in r²SCAN. The HSE06 value comes from the same code and supercells as its levels, with no dispersion forces. The rev-vdW-DF2 value comes from single points in VASP on r²SCAN's structures and spins, at each charge within 0.5 eV of the lowest in r²SCAN. HSE06's and rev-vdW-DF2's formation energies haven't been checked against measurements. The charge in mid-gap is +1 in r²SCAN, +1 in HSE06, 0 in rev-vdW-DF2. HSE06's value rests on elemental W, and a hybrid is poorly suited to a metal with partly filled d bands.", "r²SCAN": {"program": "VASP, shifted towards our DFT code", "charge": 1, "energy_eV": 4.79}, "HSE06": {"program": "our DFT code", "charge": 1, "energy_eV": 4.77, "by_charge_with_fermi_level_at_valence_band_top_eV": {"+3": 2.71, "+2": 2.89, "+1": 3.64, "0": 4.92}}, "rev-vdW-DF2": {"program": "VASP, shifted towards our DFT code", "charge": 0, "energy_eV": 4.71}, "agreement": {"on_the_sign": "they agree", "spread_eV": 0.08, "spread_as_percent_of_the_mean_size": 2}}, "explaining_quantities": {"about": "These are for the first supercell, and the charges that came out stable, except those whose energy is only an estimate. Each functional relaxes from the last one's structure, and stops once it's predicted to gain under 8 meV more (16 in r²SCAN, after its first step), so distances may be a few hundredths of an Å off its own minimum, or still the last one's. One k-point can split bonds that should be equal, by as much as 6% for a soft centre in a narrow gap, and so a splitting of that size doesn't show a real distortion. A guest's move off its site may be false too. Orbitals are Kohn–Sham ones at the supercell's one k-point, which misses the band edges, and count from that functional's own valence-band top with no correction for the cell's charge, so they aren't transition levels. The nearest atoms needn't all be bonded.", "host_band_edges_on_r²SCAN's_structure_with_the_mean_potentials_aligned": {"r²SCAN": {"valence_band_top_eV": 0.0, "conduction_band_bottom_eV": 1.92}, "HSE06": {"valence_band_top_eV": -0.27, "conduction_band_bottom_eV": 2.0}}, "host_static_permittivity_in_r²SCAN_principal_values": [10.9, 10.9, 11.0], "r²SCAN": {"moments_and_shares": "within VASP's atomic spheres", "by_charge": {"+4": {"nearest_atoms_Å": {"P": [2.37, 2.37, 2.38, 2.38]}, "largest_move_of_a_host_atom_Å": 0.24, "the_cell's_moment_μB": 2, "moment_on_the_guest_μB": 1.25, "highest_filled_orbital": {"eV": 0.37, "percent_on_the_guest": 61}, "lowest_empty_orbital": {"eV": 0.82, "percent_on_the_guest": 49}}, "+3": {"nearest_atoms_Å": {"P": [2.38, 2.39, 2.42, 2.43], "Al": [2.96, 2.97, 2.98]}, "largest_move_of_a_host_atom_Å": 0.24, "the_cell's_moment_μB": 3, "moment_on_the_guest_μB": 1.62, "highest_filled_orbital": {"eV": 0.59, "percent_on_the_guest": 50}, "lowest_empty_orbital": {"eV": 0.95, "percent_on_the_guest": 57}}, "+2": {"nearest_atoms_Å": {"Al": [2.63, 2.66], "P": [2.64, 2.7, 2.73, 2.77, 2.8, 2.81], "In": [2.79, 2.8]}, "largest_move_of_a_host_atom_Å": 0.35, "the_cell's_moment_μB": 2, "moment_on_the_guest_μB": 1.42, "highest_filled_orbital": {"eV": 0.45, "percent_on_the_guest": 72}, "lowest_empty_orbital": {"eV": 1.04, "percent_on_the_guest": 75}}, "+1": {"nearest_atoms_Å": {"Al": [2.57, 2.57], "P": [2.68, 2.71, 2.74, 2.76, 2.8, 2.84], "In": [2.78, 2.78]}, "largest_move_of_a_host_atom_Å": 0.32, "the_cell's_moment_μB": 1, "moment_on_the_guest_μB": 0.7, "highest_filled_orbital": {"eV": 0.72, "percent_on_the_guest": 74}, "lowest_empty_orbital": {"eV": 1.36, "percent_on_the_guest": 68}}, "0": {"nearest_atoms_Å": {"Al": [2.56, 2.57], "P": [2.65, 2.73, 2.74, 2.76, 2.77, 2.98], "In": [2.71, 2.73]}, "largest_move_of_a_host_atom_Å": 0.25, "the_cell's_moment_μB": 0, "highest_filled_orbital": {"eV": 1.03, "percent_on_the_guest": 68}, "lowest_empty_orbital": {"eV": 2.14, "percent_on_the_guest": 18}}}}, "HSE06": {"moments_and_shares": "Hirshfeld's and Voronoi's, in our DFT code", "by_charge": {"+3": {"nearest_atoms_Å": {"P": [2.39, 2.39, 2.42, 2.43], "Al": [2.96, 2.97, 2.98]}, "largest_move_of_a_host_atom_Å": 0.25, "the_cell's_moment_μB": 3, "moment_on_the_guest_μB": 1.55, "highest_filled_orbital": {"eV": 0.57, "percent_on_the_guest": 28}, "lowest_empty_orbital": {"eV": 1.37, "percent_on_the_guest": 32}}, "+2": {"nearest_atoms_Å": {"P": [2.62, 2.69, 2.72, 2.75, 2.79, 2.81], "Al": [2.63, 2.67], "In": [2.8, 2.82]}, "largest_move_of_a_host_atom_Å": 0.35, "the_cell's_moment_μB": 2, "moment_on_the_guest_μB": 1.36, "highest_filled_orbital": {"eV": 0.43, "percent_on_the_guest": 45}, "lowest_empty_orbital": {"eV": 1.62, "percent_on_the_guest": 43}}, "+1": {"nearest_atoms_Å": {"Al": [2.57, 2.58], "P": [2.67, 2.71, 2.75, 2.75, 2.79, 2.83], "In": [2.79, 2.8]}, "largest_move_of_a_host_atom_Å": 0.33, "the_cell's_moment_μB": 1, "moment_on_the_guest_μB": 0.66, "highest_filled_orbital": {"eV": 0.7, "percent_on_the_guest": 46}, "lowest_empty_orbital": {"eV": 1.94, "percent_on_the_guest": 40}}, "0": {"nearest_atoms_Å": {"Al": [2.56, 2.57], "P": [2.65, 2.74, 2.75, 2.76, 2.77, 2.98], "In": [2.73, 2.74]}, "largest_move_of_a_host_atom_Å": 0.26, "the_cell's_moment_μB": 0, "highest_filled_orbital": {"eV": 1.04, "percent_on_the_guest": 43}, "lowest_empty_orbital": {"eV": 2.53, "percent_on_the_guest": 4}}}}, "DD-RSH-CAM": {"moments_and_shares": "Hirshfeld's and Voronoi's, in our DFT code", "by_charge": {"+3": {"nearest_atoms_Å": {"P": [2.39, 2.39, 2.42, 2.43], "Al": [2.96, 2.97, 2.98]}, "largest_move_of_a_host_atom_Å": 0.25, "the_cell's_moment_μB": 3, "moment_on_the_guest_μB": 1.61, "highest_filled_orbital": {"eV": 0.52, "percent_on_the_guest": 27}, "lowest_empty_orbital": {"eV": 1.51, "percent_on_the_guest": 31}}, "+2": {"nearest_atoms_Å": {"P": [2.61, 2.69, 2.72, 2.75, 2.78, 2.81], "Al": [2.63, 2.67], "In": [2.82, 2.84]}, "largest_move_of_a_host_atom_Å": 0.36, "the_cell's_moment_μB": 2, "moment_on_the_guest_μB": 1.41, "highest_filled_orbital": {"eV": 0.43, "percent_on_the_guest": 45}, "lowest_empty_orbital": {"eV": 1.82, "percent_on_the_guest": 41}}, "+1": {"nearest_atoms_Å": {"Al": [2.57, 2.57], "P": [2.67, 2.71, 2.74, 2.75, 2.78, 2.83], "In": [2.81, 2.81]}, "largest_move_of_a_host_atom_Å": 0.33, "the_cell's_moment_μB": 1, "moment_on_the_guest_μB": 0.7, "highest_filled_orbital": {"eV": 0.67, "percent_on_the_guest": 45}, "lowest_empty_orbital": {"eV": 2.13, "percent_on_the_guest": 38}}, "0": {"nearest_atoms_Å": {"Al": [2.56, 2.57], "P": [2.64, 2.73, 2.74, 2.76, 2.76, 2.98], "In": [2.74, 2.75]}, "largest_move_of_a_host_atom_Å": 0.26, "the_cell's_moment_μB": 0, "highest_filled_orbital": {"eV": 0.99, "percent_on_the_guest": 43}, "lowest_empty_orbital": {"eV": 2.64, "percent_on_the_guest": 4}}}}}, "structure": {"host": {"relaxed_in": "r²SCAN", "relaxed_by": "our DFT code", "cell": {"a": 4.016, "c": 5.694}, "sites": [["In", "1a", 0, 0, 0], ["Al", "1c", 0.5, 0.5, 0.5], ["P", "2g", 0, 0.5, 0.2724]], "starting_structure": "a calculated one, made by putting other elements into a structure from the Materials Project or the Crystallography Open Database and relaxing it with the learned potential PET-OMat"}, "defect_in_r²SCAN": {"supercell_vectors_Å": [[-4.016, -8.033, -5.694], [4.016, -8.033, 5.694], [-8.033, 4.016, 5.694]], "the_16_nearest_atoms_from_the_guest_by_charge_Å": {"+4": [["P", -2.01, -0.02, 1.26], ["P", 0.02, 2.01, -1.26], ["P", 2.01, -0.01, 1.26], ["P", -0.01, -2.02, -1.26], ["Al", 2.12, -2.12, 0.0], ["Al", -2.12, 2.12, 0.0], ["Al", 2.13, 2.12, -0.02], ["Al", -2.12, -2.15, -0.01], ["In", -0.01, -0.02, 3.08], ["In", 0.0, -0.01, -3.08], ["P", -4.03, 2.0, -1.33], ["P", -2.01, 4.03, 1.33], ["P", 2.0, 4.05, 1.31], ["P", 1.97, -4.07, 1.3], ["P", -4.04, -2.03, -1.32], ["P", 4.07, -1.99, -1.29]], "+3": [["P", 2.04, 0.02, 1.23], ["P", -0.01, -1.99, -1.33], ["P", -2.1, 0.0, 1.2], ["P", 0.0, 2.02, -1.34], ["Al", 2.09, -2.09, -0.05], ["Al", 2.1, 2.1, -0.07], ["Al", -2.12, 2.09, -0.06], ["Al", -2.14, -2.08, -0.06], ["In", -0.08, 0.03, 2.99], ["In", -0.02, 0.11, -3.12], ["P", 1.96, -4.04, 1.25], ["P", 1.99, 4.05, 1.24], ["P", -2.07, -4.01, 1.25], ["P", -2.03, 4.03, 1.25], ["P", 4.05, -1.96, -1.33], ["P", 4.05, 2.04, -1.36]], "+2": [["Al", 0.04, -2.16, 1.5], ["P", 0.0, 0.0, 2.64], ["Al", 0.04, 2.18, 1.53], ["P", -1.9, 1.91, 0.12], ["P", -1.93, -1.92, 0.15], ["P", 1.95, 1.96, 0.12], ["In", 2.32, -0.03, -1.56], ["P", 1.98, -1.98, 0.13], ["In", -2.29, -0.02, -1.62], ["P", 0.02, 0.01, -2.81], ["Al", -3.97, 1.93, 1.38], ["In", -1.93, -3.98, -1.4], ["In", -1.96, 3.97, -1.42], ["Al", 0.02, -2.0, -4.2], ["In", 2.06, 0.01, 4.2], ["Al", 0.02, 2.03, -4.22]], "+1": [["Al", 0.06, -2.1, 1.49], ["Al", -0.01, 2.1, 1.5], ["P", 0.0, -0.01, 2.68], ["P", -1.91, -1.92, 0.11], ["P", -1.94, 1.94, 0.11], ["P", 1.95, 1.95, 0.11], ["In", -2.26, 0.02, -1.61], ["In", 2.29, -0.03, -1.57], ["P", 1.99, -1.97, 0.11], ["P", 0.02, 0.01, -2.84], ["Al", -3.98, 1.95, 1.36], ["In", -1.93, -3.97, -1.42], ["Al", -3.98, -1.96, 1.39], ["Al", 0.02, -1.99, -4.22], ["In", -1.99, 3.97, -1.44], ["In", 2.05, 0.0, 4.2]], "0": [["Al", 0.02, 2.09, 1.49], ["Al", 0.02, -2.1, 1.49], ["P", -0.01, -0.01, 2.65], ["In", -2.17, -0.01, -1.63], ["P", -1.93, 1.93, 0.14], ["In", 2.2, -0.01, -1.62], ["P", -1.93, -1.94, 0.15], ["P", 1.95, 1.95, 0.12], ["P", 1.96, -1.95, 0.12], ["P", 0.03, 0.0, -2.98], ["Al", -3.98, 1.94, 1.35], ["In", -1.96, -3.95, -1.42], ["In", -1.97, 3.94, -1.43], ["In", 2.03, 0.01, 4.18], ["Al", -3.99, -1.97, 1.39], ["In", 1.98, -3.98, -1.43]]}}}, "notes": {"on all the methods": ["Charges from +6 to −2 were calculated, in a supercell of 48 atoms whose images lie 10.6 Å apart. There, at one mean-value k-point, away from Γ, VASP relaxed 260 defect structures with PBEsol, and then, with r²SCAN, the best at each charge that the defect held. A relaxation stops, often at its first step in the second functional, once it is predicted to gain under 4 meV more in the first or 8 meV in the second (16 after its first step), and that gain is counted. One that runs out of steps may have up to 50 meV left. The size correction (after Kumagai and Oba) uses a static permittivity of 10.9 to 11.0 by axis. Of the structures in PBEsol, 184 began from random places, at charges of +5, +4, +3, +2, +1, 0, −1 and −2. An earlier best structure at each such charge was also relaxed further in PBEsol, towards a tolerance of 0.2 meV. Where PBEsol left other forms near the best there, the lowest few were relaxed in r²SCAN too. Last, eight in PBEsol began from the best structure of a nearby charge. That stage, with its finds carried to nearby charges, lowered the first supercell's own state by 0.22 eV at −2. Since the first supercell's size can decide between close structures, one more of them, at a charge of +3, was relaxed in r²SCAN in a larger one too. No clearly lower state came of that.", "Only its likeliest places and some random ones were calculated, so a lower one may have been missed.", "A guest that takes a host atom's site, and leaves that atom between the others, can count as this defect too, but the search often misses such forms. The values aren't compared with those of the two as separate defects, which may cost less.", "Only the nearest neighbours are listed, so longer bonds may be left out.", "Every value leaves out spin–orbit coupling, which in r²SCAN narrows the host's gap by 0.05 eV (3%). It is strong in the 5d shell of W, so any level or spin that involves that shell is less sure.", "The host was relaxed with its symmetry kept. On a coarser k-mesh that both codes took, VASP's gap with the supercell's PAW files differs from our DFT code's in HSE06 by +0.003 eV (+0.1%), and in DD-RSH-CAM by +0.011 eV (+0.5%).", "DD-RSH-CAM's share of exact exchange comes from the electronic permittivity in r²SCAN, and wasn't made self-consistent. Fitted to the screening in the random-phase approximation on r²SCAN's bands, its inverse range is 1.22 Å⁻¹.", "The search can still miss a lower structure. In 91 settled defects of a random sample, twelve further random starting structures at each charge that they held lowered the least energy at some Fermi level by over 0.1 eV in 11, in r²SCAN's first supercell. The median of those falls was 0.4 eV (17% of the gap), and the largest 1.9 eV. Counting unstable charges too, 27 of 424 states fell by over 0.1 eV. This record's search had one more round than was tested there, and how often that still misses a structure wasn't measured.", "At a charge of −2, the search's last stage replaced its earlier state, for a gain of under 0.5 eV. That earlier state could still be the lower in a larger supercell or a hybrid.", "To scale any error here, 0.1 eV is 4.4% of this crystal's gap in HSE06. The tests and other runs of ours that the methods' notes cite mostly used earlier builds of the programs."], "on r²SCAN": ["Aligned by the mean electrostatic potential, HSE06's valence-band top lies 0.27 eV below r²SCAN's, and its conduction-band bottom 0.08 eV above r²SCAN's, whose gap is 1.92 eV with the supercell's settings. Unless it is said below, a deep level stays put while those edges move, so its depth changes by that edge's shift.", "With r²SCAN, VASP also relaxed the states that are stable or nearly so in a larger supercell, of 96 atoms whose images lie 13.9 Å apart, and corrected them likewise. That changed their energies by +0.03 eV at +4, −0.04 eV at +3, +0.16 eV at +2, +0.18 eV at +1, +0.11 eV at 0 and +0.28 eV at −2. The results include those changes, while the structures and the relaxation that follows a capture are the first cell's. Any other charge takes the change of the nearest one that was repeated. Counting from the valence-band top, the first cell alone gave (+4/+3) at 0.09 eV; (+3/+2) at 0.14 eV; (+2/+1) at 0.71 eV; (+1/0) at 1.31 eV. A still larger cell might move (+3/+2) and the formation energy by up to as much again, either way.", "No negative state was found to be stable in the gap (though the crossing (0/−1) lies only 0.39 eV inside the conduction band).", "At a charge of +4, with two unpaired electrons and 82% of the atoms' spin on one W, it has 4 P at 2.37 Å. At a charge of +3, with three unpaired electrons and 78% of the atoms' spin on one W, it has 4 P at 2.38 to 2.43 Å. At a charge of +2, with two unpaired electrons and 87% of the atoms' spin on one W, it has 2 Al at 2.63 to 2.66 Å, 6 P at 2.64 to 2.81 Å and 2 In at 2.80 Å. At a charge of +1, with one unpaired electron and 83% of the atoms' spin on one W, it has 2 Al at 2.57 Å, 6 P at 2.68 to 2.84 Å and 2 In at 2.78 Å. At a charge of 0, it has 2 Al at 2.57 Å, 6 P at 2.65 to 2.98 Å and 2 In at 2.72 Å.", "At a charge of −2 it or the atoms near it can rearrange, but the best such structure that was found misses being stable by 0.45 eV where it comes nearest: it has 5 P at 2.61 to 2.67 Å, 2 Al at 2.63 Å and 2 In at 2.66 Å, and one P atom has moved 1.0 Å away from it.", "These energies put the crystal 14 meV per atom above its competing phases of other formulas, which is within the functional's error, so it is taken as level with them, which narrows the chemical potentials' range or fixes them. From its element at 0 K, whatever else that would form, it costs 0.09 eV less.", "At a charge of 0 the defect can capture a hole from the valence-band top, which frees 1.24 eV. The atoms then move, by 2.3 amu^½ Å in mass-weighted distance, and give 0.17 eV to phonons, so the emission peaks at 1.07 eV. Of that relaxation, 0.06 eV is the correction for the cell's size, mostly for the ions' polarisation beyond it. The motion and its forces are only those within the cell. By the forces that set off that motion, the phonons' mean energy is 29 meV, and so the Huang–Rhys factor is 6.0. That makes the band 0.17 eV wide at half its height in the cold, and 0.23 eV at 300 K. The two states' parabolas cross 1.7 eV up, which is the classical barrier to capture without light. Any error in HSE06's gap passes into these energies. Stiff modes rule the phonons' mean energy, so the Huang–Rhys factor is a lower bound. This isn't the light of a transition within W's own d or f shells, which wasn't calculated. In our tests of an earlier version of this method in GaN, emission peaks were 0.15 to 0.9 eV too low, or 4 to 26% of its gap.", "Where W has a partly filled d or f shell, its levels are less sure, since r²SCAN misplaces such a shell. That near the valence-band top, and at so high a charge, (+4/+3) may not lie in the gap at all, given the error of the correction for the cell's size.", "With the Fermi level at the valence-band top, the formation energy is 4.04 eV at a charge of +6. By these runs that charge is never stable, and in a larger cell the defect may not keep it.", "At a charge of +5 and −1, where it isn't stable, the last carriers may be the band's own, which only so small a cell holds near the defect. The size correction reaches 4.5 eV in the first supercell, so the energy at a charge of +5, +4 and +3 is less sure. The level (+4/+3) lies inside r²SCAN's own valence band, and would leave the gap if it moved with that edge to HSE06's.", "The chemical potentials rest on energies at 0 K in r²SCAN, by our DFT code, of the elements, the host and any competing phases, each relaxed within its symmetry and searched for lower magnetic states in small cells. Those phases were picked from lists of known and predicted crystals by earlier calculations and learned potentials' estimates, so one may have been missed. Unmeasured cells that seem to be only the host with a little of the guest weren't counted."], "on HSE06": ["Our DFT code then relaxed the perfect cell and twelve of the defect's structures in HSE06, on the same lattice. The perfect cell's atoms hardly moved. The valence-band top and the gap of 2.27 eV are HSE06's by our DFT code for the crystal's own cell, whose atoms were relaxed likewise, but on a k-mesh and with its symmetry kept. That hardly changed the gap.", "At each structure's end our DFT code searched for a lower electronic state, with the net spin free. The atoms were held in that search, so it can miss a state that is lower only once they have moved. For the states that count it found none more than 0.03 eV lower.", "With r²SCAN, VASP also relaxed the states that are stable or nearly so in a larger supercell, of 96 atoms whose images lie 13.9 Å apart, and corrected them likewise. That changed their energies by +0.03 eV at +4, −0.04 eV at +3, +0.16 eV at +2, +0.18 eV at +1, +0.11 eV at 0 and +0.28 eV at −2. HSE06 wasn't run in that cell, and its energies at those charges are given the same changes. A still larger cell might move a level by up to as much again, either way. Any other charge takes the change of the nearest one that was repeated.", "As the Fermi level rises through the gap, the defect's charge goes from +3 to +2, then +1, then 0. (+3/+2) lies 0.19 eV above the valence-band top and 2.08 eV below the conduction-band bottom. (+2/+1) lies 0.75 eV above the valence-band top and 1.52 eV below the conduction-band bottom. (+1/0) lies 1.28 eV above the valence-band top and 0.98 eV below the conduction-band bottom. No negative state was found to be stable in the gap (though the crossing (0/−1) lies only 0.48 eV inside the conduction band).", "Counting from the valence-band top, the study from r²SCAN's energies, in the same gap, has (+4/+3) at 0.01 eV; (+3/+2) at 0.34 eV; (+2/+1) at 0.73 eV; (+1/0) at 1.24 eV.", "At a charge of +3, with three unpaired electrons and 52% of the atoms' spin on one W, it has 4 P at 2.39 to 2.43 Å. At a charge of +2, with two unpaired electrons and 68% of the atoms' spin on one W, it has 6 P at 2.62 to 2.81 Å, 2 Al at 2.63 to 2.67 Å and 2 In at 2.81 Å. At a charge of +1, with one unpaired electron and 66% of the atoms' spin on one W, it has 2 Al at 2.58 Å, 6 P at 2.67 to 2.83 Å and 2 In at 2.80 Å. At a charge of 0, it has 2 Al at 2.57 Å, 6 P at 2.65 to 2.98 Å and 2 In at 2.73 Å.", "At a charge of −2 it can rearrange, but the best such structure that was found misses being stable by 0.48 eV where it comes nearest: it has 5 P at 2.61 to 2.67 Å, 2 Al at 2.62 Å and 2 In at 2.66 Å, and one P atom has moved 1.0 Å away from it.", "The defect's own relaxation in HSE06 gained 0.01 eV at +6, 0.01 eV at +5, 0.01 eV at +4, 0.01 eV at +3, 0.01 eV at +2, 0.01 eV at +1, 0.01 eV at 0, 0.02 eV at −1 and 0.01 eV at −2.", "At a charge of 0 the defect can capture a hole from the valence-band top, which frees 1.28 eV. The atoms then move, by 2.2 amu^½ Å in mass-weighted distance, and give 0.18 eV to phonons, so the emission peaks at 1.10 eV. Of that relaxation, 0.06 eV is the correction for the cell's size, mostly for the ions' polarisation beyond it. The motion and its forces are only those within the cell. By the forces that set off that motion, the phonons' mean energy is 32 meV, and so the Huang–Rhys factor is 5.8. That makes the band 0.18 eV wide at half its height in the cold, and 0.24 eV at 300 K. The two states' parabolas cross 1.6 eV up, which is the classical barrier to capture without light. Any error in HSE06's gap passes into these energies. Stiff modes rule the phonons' mean energy, so the Huang–Rhys factor is a lower bound. This isn't the light of a transition within W's own d or f shells, which wasn't calculated. This hybrid's light, as it's calculated here, wasn't checked against measurement.", "Where W has a partly filled d or f shell, its levels are less sure, since its starting structures and spins come from semilocal functionals, and a hybrid too can misplace such a shell. That near the valence-band top, and at so high a charge, (+3/+2) may not lie in the gap at all, given the error of the correction for the cell's size."], "on DD-RSH-CAM": ["Our DFT code then relaxed the perfect cell and twelve of the defect's structures in DD-RSH-CAM, on the same lattice. The perfect cell's atoms moved by up to 0.01 Å, which gained 0.00 eV, and the defect's structures were given the same moves beforehand. The valence-band top and the gap of 2.38 eV are DD-RSH-CAM's by our DFT code for the crystal's own cell, whose atoms were relaxed likewise, but on a k-mesh and with its symmetry kept. That hardly changed the gap. DD-RSH-CAM's share of exact exchange falls from 100% at short range to 12% at long range, which is the inverse of the crystal's electronic permittivity, and is half way between at 0.4 Å.", "At each structure's end our DFT code searched for a lower electronic state, with the net spin free. The atoms were held in that search, so it can miss a state that is lower only once they have moved. For the states that count it found none more than 0.03 eV lower.", "With r²SCAN, VASP also relaxed the states that are stable or nearly so in a larger supercell, of 96 atoms whose images lie 13.9 Å apart, and corrected them likewise. That changed their energies by +0.03 eV at +4, −0.04 eV at +3, +0.16 eV at +2, +0.18 eV at +1, +0.11 eV at 0 and +0.28 eV at −2. DD-RSH-CAM wasn't run in that cell, and its energies at those charges are given the same changes. A still larger cell might move a level by up to as much again, either way. Any other charge takes the change of the nearest one that was repeated.", "As the Fermi level rises through the gap, the defect's charge goes from +3 to +2, then +1, then 0. (+3/+2) lies 0.26 eV above the valence-band top and 2.12 eV below the conduction-band bottom. (+2/+1) lies 0.84 eV above the valence-band top and 1.54 eV below the conduction-band bottom. (+1/0) lies 1.37 eV above the valence-band top and 1.01 eV below the conduction-band bottom. No negative state was found to be stable in the gap (though the crossing (0/−1) lies only 0.44 eV inside the conduction band).", "Counting from the valence-band top, the study from r²SCAN's energies, in HSE06's gap of 2.3 eV, has (+4/+3) at 0.01 eV; (+3/+2) at 0.34 eV; (+2/+1) at 0.73 eV; (+1/0) at 1.24 eV. That puts (+4/+3) 2.25 eV, (+3/+2) 1.93 eV, (+2/+1) 1.54 eV and (+1/0) 1.02 eV below HSE06's conduction-band bottom.", "At a charge of +3, with three unpaired electrons and 54% of the atoms' spin on one W, it has 4 P at 2.39 to 2.43 Å. At a charge of +2, with two unpaired electrons and 70% of the atoms' spin on one W, it has 6 P at 2.61 to 2.81 Å, 2 Al at 2.63 to 2.67 Å and 2 In at 2.83 Å. At a charge of +1, with one unpaired electron and 68% of the atoms' spin on one W, it has 2 Al at 2.57 Å, 6 P at 2.67 to 2.83 Å and 2 In at 2.81 Å. At a charge of 0, it has 2 Al at 2.56 Å, 6 P at 2.64 to 2.98 Å and 2 In at 2.74 Å.", "At a charge of −2 it can rearrange, but the best such structure that was found misses being stable by 0.45 eV where it comes nearest: it has 5 P at 2.59 to 2.66 Å, 2 Al at 2.61 Å and 2 In at 2.67 Å, and one P atom has moved 1.0 Å away from it.", "The defect's own relaxation in DD-RSH-CAM gained 0.01 eV at +6, 0.01 eV at +5, 0.01 eV at +4, 0.01 eV at +3, 0.02 eV at +2, 0.02 eV at +1, 0.01 eV at 0, 0.01 eV at −1 and 0.02 eV at −2.", "At a charge of 0 the defect can capture a hole from the valence-band top, which frees 1.37 eV. The atoms then move, by 2.3 amu^½ Å in mass-weighted distance, and give 0.18 eV to phonons, so the emission peaks at 1.18 eV. Of that relaxation, 0.06 eV is the correction for the cell's size, mostly for the ions' polarisation beyond it. The motion and its forces are only those within the cell. By the forces that set off that motion, the phonons' mean energy is 31 meV, and so the Huang–Rhys factor is 5.9. That makes the band 0.18 eV wide at half its height in the cold, and 0.24 eV at 300 K. The two states' parabolas cross 1.9 eV up, which is the classical barrier to capture without light. Any error in DD-RSH-CAM's gap passes into these energies. Stiff modes rule the phonons' mean energy, so the Huang–Rhys factor is a lower bound. This isn't the light of a transition within W's own d or f shells, which wasn't calculated. This hybrid's light, as it's calculated here, wasn't checked against measurement.", "Where W has a partly filled d or f shell, its levels are less sure, since its starting structures and spins come from semilocal functionals, and a hybrid too can misplace such a shell. That near the valence-band top, and at so high a charge, (+3/+2) may not lie in the gap at all, given the error of the correction for the cell's size."]}, "run_times": ["HSE06 single point, with a search for lower states, in our DFT code, 2 runs (48 to 49 atoms): 178 to 309 s each on 8 vCPUs (Intel Xeon).", "HSE06 relaxation, with a search for lower states, in our DFT code, 13 runs (48 to 49 atoms): 47 to 653 s each on 8 vCPUs (AMD EPYC, Intel Xeon).", "HSE06 band edges of the host in our DFT code, 2 runs (4 atoms): 12 to 17 s each on 16 vCPUs (Intel Xeon).", "HSE06 relaxation of the host's own cell in our DFT code (4 atoms): 10 s on 8 vCPUs (Intel Xeon).", "DD-RSH-CAM single point, with a search for lower states, in our DFT code, 2 runs (48 to 49 atoms): 170 to 621 s each on 8 vCPUs (Intel Xeon).", "DD-RSH-CAM relaxation, with a search for lower states, in our DFT code, 13 runs (48 to 49 atoms): 112 to 1,205 s each on 8 vCPUs (AMD EPYC, Intel Xeon).", "DD-RSH-CAM band edges of the host in our DFT code, 2 runs (4 atoms): 14 to 15 s each on 16 vCPUs (Intel Xeon).", "DD-RSH-CAM relaxation of the host's own cell in our DFT code (4 atoms): 28 s on 8 vCPUs (Intel Xeon).", "HSE06 single point of a reference in our DFT code (1 atoms): 14 s on 8 vCPUs (AMD EPYC).", "r²SCAN single point, with a search for lower states, in our DFT code, 6 runs (48 to 49 atoms): 45 to 101 s each on 8 vCPUs (Intel Xeon).", "r²SCAN single point of a reference in our DFT code (1 atoms): 7 s on 8 vCPUs (AMD EPYC).", "G₀W₀ of the host in our DFT code (4 atoms): 7 s on 16 vCPUs (AMD EPYC).", "G₀W₀ of a doped supercell in our DFT code (49 atoms): 34 s on 16 vCPUs (AMD EPYC)."]}